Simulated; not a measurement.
{"material": "amorphous P₀.₉Hf₀.₁O₂.₄₅ on Ge", "family": "amorphous insulators on silicon, germanium and other cubic channels", "design": {"channel": "Ge", "host": "P", "guest": "Hf", "share": 0.1, "nitrogen": 0}, "what": "one periodic stack of amorphous P₀.₉Hf₀.₁O₂.₄₅ and Ge(001), with two interfaces", "formula": "Hf4Ge88O114P36", "method": "A stack is periodic, with two abrupt interfaces on Ge(001), and has no native oxide, interlayer, hydrogen or fixed charge. The insulator has just enough extra anions to take the electrons of the faces' cut bonds. The insulator was melted and quenched between the faces by the learned potential PET-MAD, with every mass set to 25 u, under restraints that keep the channel whole, its back bonds free of anions, the anions apart and the film unpolarised. Then r²SCAN relaxed it for up to about eight steps at one k-point, with the channel's inner planes held, and lined up the two sides by the potentials at their atoms. The insulator's edges are medians over 6 cells of the glass alone, which PET-MAD quenched and r²SCAN relaxed. They are from PBE0 with 1/ε∞ of exact exchange, in one snapshot of PET-MAD's zero-point and 300 K vibrations. The channel's edges are HSE06's at r²SCAN's lattice, with the valence edge raised as spin–orbit coupling raises r²SCAN's. The code is our DFT code, but for the channel's lattice and spin–orbit shift and the glass's ε∞, which are VASP's.", "check_against_measurements": {"summary": "This method failed its check, against internal photoemission from one group on 12 channels and photoemission from seven groups on silicon. Between channels, a change in the insulator's conduction edge over the channel's valence edge was 0.68 eV off (root mean square), where 0.5 was allowed and predicting no change gives 0.70. A change of insulator was 0.69 eV off for electrons, against 0.64, and 0.87 for holes, against 0.92. Without silica, both were about twice as far off as predicting no change. Against internal photoemission, the conduction edges of insulators other than silica lay 0.5 eV too low on silicon, on average, and 0.5 eV too high on germanium. Barriers for holes were 0.7 eV too high on average, and Al₂O₃'s and HfO₂'s on silicon 0.9 to 2.3 eV too high. Nine of the alloy channels weren't compared, SiGe among them. The channel's gap, which the barrier for electrons subtracts, is unchecked, as are the density, the permittivity and the bonds.", "properties": {}}, "caveats": ["The potential feels no long-range field, and it sets where the ions near the interface end up, and so the interface's dipole. Melting eight pairs again in r²SCAN moved their mean barriers by up to 0.7 eV, and the standard errors leave that out.", "A stack has a gap if r²SCAN gives it over 0.3 eV at its one k-point. The others are averaged in, and the mean is unsound if they are the majority.", "By our own rule, a cell is partly crystallised if its cations' strongest Bragg peak is over half a perfect crystal's. Glassy ones have 0.15 to 0.4 of it, and some lie between.", "The hybrid's gaps of these glasses can miss those of real films by about 2 eV either way. Silica's is 9.9 eV against a measured 8.9 (Afanas'ev and Stesmans, 2000)."], "this_stack": {"electron_barrier_ev": null, "hole_barrier_ev": null, "r2scan_gap_at_one_k_point_ev": 0.096}, "mean_of_all_stacks": {"electron_barrier_ev": null, "hole_barrier_ev": null, "percent_with_a_gap": 20.0}, "partly_crystallised": false, "strongest_bragg_peak_of_the_cations": 0.253, "mean_atom_of_the_channel_faces": {"bonds_to_insulator_anions": 2.312, "bonds_to_insulator_cations": 0.0, "bonds_along_the_face": 0.0, "share_with_under_four_bonds": 0.125}, "largest_force_left_ev_angstrom": 0.144, "quench_ps": 14.4, "structure_from_learned_potential": {"lattice_angstrom": [[11.361, 0.0, 0.0], [0.0, 11.361, 0.0], [0.0, 0.0, 35.694]], "sites_fractional": [["Ge", 0.9918, 0.9798, 0.4014], ["Ge", 0.1539, 0.2341, 0.4138], ["Ge", 0.0425, 0.5418, 0.3961], ["Ge", 0.1715, 0.7217, 0.4322], ["Ge", 0.5305, 0.0495, 0.3959], ["Ge", 0.7438, 0.2346, 0.3957], ["Ge", 0.4691, 0.4585, 0.3856], ["Ge", 0.7717, 0.772, 0.3932], ["Ge", 0.1239, 0.3768, 0.3592], ["Ge", 0.3943, 0.1791, 0.3618], ["Ge", 0.1424, 0.8663, 0.3652], ["Ge", 0.3513, 0.6353, 0.3645], ["Ge", 0.642, 0.3793, 0.3547], ["Ge", 0.8794, 0.1134, 0.359], ["Ge", 0.6153, 0.8805, 0.3592], ["Ge", 0.8904, 0.633, 0.356], ["Ge", 0.9982, 0.2476, 0.3197], ["Ge", 0.2579, 0.0138, 0.3244], ["Ge", 0.0131, 0.7614, 0.3184], ["Ge", 0.2553, 0.5007, 0.319], ["Ge", 0.516, 0.262, 0.3143], ["Ge", 0.7472, 0.9977, 0.3188], ["Ge", 0.4916, 0.7437, 0.321], ["Ge", 0.7616, 0.5094, 0.3177], ["Ge", 0.125, 0.125, 0.2785], ["Ge", 0.375, 0.375, 0.2785], ["Ge", 0.125, 0.625, 0.2785], ["Ge", 0.375, 0.875, 0.2785], ["Ge", 0.625, 0.125, 0.2785], ["Ge", 0.875, 0.375, 0.2785], ["Ge", 0.625, 0.625, 0.2785], ["Ge", 0.875, 0.875, 0.2785], ["Ge", 0.0, 0.0, 0.2387], ["Ge", 0.25, 0.25, 0.2387], ["Ge", 0.0, 0.5, 0.2387], ["Ge", 0.25, 0.75, 0.2387], ["Ge", 0.5, 0.0, 0.2387], ["Ge", 0.75, 0.25, 0.2387], ["Ge", 0.5, 0.5, 0.2387], ["Ge", 0.75, 0.75, 0.2387], ["Ge", 0.125, 0.375, 0.1989], ["Ge", 0.375, 0.125, 0.1989], ["Ge", 0.125, 0.875, 0.1989], ["Ge", 0.375, 0.625, 0.1989], ["Ge", 0.625, 0.375, 0.1989], ["Ge", 0.875, 0.125, 0.1989], ["Ge", 0.625, 0.875, 0.1989], ["Ge", 0.875, 0.625, 0.1989], ["Ge", 0.0, 0.25, 0.1591], ["Ge", 0.25, 0.0, 0.1591], ["Ge", 0.0, 0.75, 0.1591], ["Ge", 0.25, 0.5, 0.1591], ["Ge", 0.5, 0.25, 0.1591], ["Ge", 0.75, 0.0, 0.1591], ["Ge", 0.5, 0.75, 0.1591], ["Ge", 0.75, 0.5, 0.1591], ["Ge", 0.125, 0.125, 0.1194], ["Ge", 0.375, 0.375, 0.1194], ["Ge", 0.125, 0.625, 0.1194], ["Ge", 0.375, 0.875, 0.1194], ["Ge", 0.625, 0.125, 0.1194], ["Ge", 0.875, 0.375, 0.1194], ["Ge", 0.625, 0.625, 0.1194], ["Ge", 0.875, 0.875, 0.1194], ["Ge", 0.0011, 0.0008, 0.0788], ["Ge", 0.2526, 0.244, 0.0806], ["Ge", 0.9937, 0.5065, 0.0817], ["Ge", 0.2611, 0.7459, 0.0789], ["Ge", 0.502, 0.9958, 0.0785], ["Ge", 0.7515, 0.2512, 0.0785], ["Ge", 0.5048, 0.4976, 0.0786], ["Ge", 0.7548, 0.7469, 0.0787], ["Ge", 0.1192, 0.3731, 0.0485], ["Ge", 0.3738, 0.1208, 0.0397], ["Ge", 0.135, 0.877, 0.0429], ["Ge", 0.3924, 0.624, 0.0363], ["Ge", 0.6365, 0.3854, 0.0381], ["Ge", 0.8756, 0.1242, 0.0384], ["Ge", 0.6344, 0.8724, 0.0388], ["Ge", 0.8721, 0.6192, 0.0376], ["Ge", 0.982, 0.2794, 0.005], ["Ge", 0.2669, 0.9786, 0.9989], ["Ge", 0.0358, 0.7298, 0.0065], ["Ge", 0.2293, 0.5085, 0.0104], ["Ge", 0.5227, 0.2318, 0.006], ["Ge", 0.7415, 0.0141, 0.9979], ["Ge", 0.5442, 0.7285, 0.9954], ["Ge", 0.7648, 0.4882, 0.9902], ["O", 0.662, 0.9751, 0.5757], ["P", 0.9263, 0.523, 0.9145], ["O", 0.3588, 0.931, 0.5559], ["P", 0.4063, 0.6233, 0.8676], ["P", 0.8695, 0.7343, 0.5716], ["O", 0.4157, 0.9194, 0.624], ["O", 0.261, 0.798, 0.8237], ["P", 0.4258, 0.9561, 0.6664], ["O", 0.6972, 0.3063, 0.778], ["O", 0.0619, 0.8775, 0.5135], ["O", 0.2636, 0.1961, 0.4514], ["O", 0.7524, 0.6696, 0.747], ["O", 0.753, 0.896, 0.7552], ["O", 0.3879, 0.3209, 0.3911], ["O", 0.6172, 0.1123, 0.0006], ["P", 0.504, 0.8412, 0.8336], ["O", 0.9995, 0.9915, 0.4553], ["P", 0.2463, 0.3917, 0.5157], ["O", 0.0329, 0.9742, 0.9187], ["O", 0.6316, 0.1665, 0.921], ["O", 0.193, 0.0587, 0.9594], ["O", 0.6845, 0.8001, 0.8848], ["P", 0.2644, 0.148, 0.4908], ["P", 0.9478, 0.4989, 0.5969], ["Hf", 0.4071, 0.8633, 0.9214], ["P", 0.648, 0.8529, 0.5855], ["O", 0.7271, 0.7908, 0.6912], ["O", 0.5419, 0.8927, 0.68], ["O", 0.4642, 0.7796, 0.4176], ["O", 0.2927, 0.6671, 0.7008], ["P", 0.4547, 0.4333, 0.5545], ["O", 0.6309, 0.3675, 0.8809], ["O", 0.5716, 0.4921, 0.5365], ["O", 0.7016, 0.0137, 0.878], ["O", 0.6247, 0.5376, 0.7098], ["O", 0.3098, 0.6834, 0.46], ["O", 0.5259, 0.6728, 0.4763], ["O", 0.3788, 0.0789, 0.4987], ["O", 0.415, 0.0802, 0.6735], ["O", 0.3831, 0.4167, 0.5147], ["O", 0.9393, 0.4626, 0.4275], ["O", 0.324, 0.8792, 0.6859], ["O", 0.1869, 0.4204, 0.4804], ["P", 0.703, 0.439, 0.9071], ["O", 0.7344, 0.7613, 0.5636], ["P", 0.2943, 0.8807, 0.7939], ["O", 0.8548, 0.8854, 0.8433], ["O", 0.4435, 0.017, 0.4367], ["O", 0.0396, 0.8717, 0.7739], ["P", 0.9268, 0.3492, 0.4496], ["O", 0.2355, 0.4308, 0.9651], ["O", 0.5563, 0.5095, 0.4299], ["P", 0.6207, 0.6002, 0.4529], ["O", 0.4455, 0.8827, 0.7981], ["O", 0.451, 0.0422, 0.9308], ["O", 0.8571, 0.6051, 0.5867], ["O", 0.0492, 0.2696, 0.8606], ["O", 0.6415, 0.1385, 0.4164], ["O", 0.1956, 0.8856, 0.4568], ["O", 0.8443, 0.4142, 0.9034], ["P", 0.5969, 0.384, 0.7773], ["O", 0.9098, 0.2281, 0.5395], ["O", 0.9366, 0.8191, 0.5929], ["O", 0.1848, 0.1182, 0.8906], ["O", 0.8483, 0.1298, 0.9207], ["O", 0.0648, 0.5583, 0.6043], ["O", 0.0632, 0.6499, 0.7557], ["P", 0.0552, 0.7352, 0.5156], ["O", 0.5057, 0.3707, 0.8096], ["O", 0.5235, 0.7927, 0.578], ["O", 0.8089, 0.2924, 0.4396], ["P", 0.3943, 0.8512, 0.5857], ["O", 0.3538, 0.8713, 0.9769], ["O", 0.9238, 0.7139, 0.5294], ["P", 0.7346, 0.0722, 0.9166], ["O", 0.9231, 0.9526, 0.9818], ["O", 0.28, 0.5561, 0.6413], ["P", 0.372, 0.6017, 0.6691], ["P", 0.5363, 0.4314, 0.7001], ["O", 0.2489, 0.2437, 0.5206], ["P", 0.1372, 0.3727, 0.9424], ["P", 0.1706, 0.2506, 0.871], ["P", 0.4937, 0.1667, 0.9246], ["O", 0.4175, 0.861, 0.4837], ["O", 0.3548, 0.7083, 0.8963], ["O", 0.6752, 0.6395, 0.9824], ["Hf", 0.2346, 0.5908, 0.5874], ["O", 0.2408, 0.9161, 0.9077], ["O", 0.6967, 0.5719, 0.8989], ["P", 0.7355, 0.8896, 0.8568], ["O", 0.2609, 0.0024, 0.7872], ["P", 0.8931, 0.3519, 0.5326], ["P", 0.6244, 0.6171, 0.7466], ["P", 0.6556, 0.424, 0.5097], ["P", 0.1654, 0.0175, 0.9189], ["O", 0.2026, 0.4372, 0.5528], ["P", 0.263, 0.7937, 0.7137], ["O", 0.9231, 0.3938, 0.4907], ["O", 0.3347, 0.5387, 0.8438], ["O", 0.4658, 0.2482, 0.9586], ["O", 0.3994, 0.5412, 0.5723], ["O", 0.7343, 0.0045, 0.6644], ["O", 0.1232, 0.0919, 0.3999], ["O", 0.7058, 0.6822, 0.4337], ["O", 0.1437, 0.6878, 0.5421], ["O", 0.8638, 0.5786, 0.9502], ["O", 0.0464, 0.4658, 0.9295], ["O", 0.6712, 0.8165, 0.6278], ["O", 0.6352, 0.876, 0.8253], ["O", 0.8739, 0.8673, 0.4133], ["O", 0.6139, 0.3239, 0.4885], ["O", 0.9658, 0.4454, 0.5544], ["O", 0.026, 0.2603, 0.4454], ["O", 0.4435, 0.227, 0.8909], ["O", 0.8775, 0.3753, 0.9873], ["O", 0.9196, 0.7806, 0.7204], ["O", 0.6301, 0.5225, 0.7795], ["Hf", 0.7279, 0.7122, 0.9298], ["O", 0.1313, 0.8138, 0.7107], ["O", 0.0631, 0.6925, 0.4753], ["O", 0.6782, 0.4202, 0.9495], ["O", 0.3116, 0.7496, 0.5947], ["O", 0.5276, 0.6998, 0.7496], ["O", 0.8692, 0.824, 0.9271], ["O", 0.5771, 0.3543, 0.671], ["O", 0.4674, 0.9041, 0.8691], ["O", 0.0761, 0.2707, 0.9621], ["O", 0.5911, 0.0014, 0.4926], ["O", 0.7642, 0.4066, 0.5363], ["O", 0.893, 0.4153, 0.6219], ["O", 0.3072, 0.8065, 0.7534], ["P", 0.103, 0.951, 0.4784], ["O", 0.5135, 0.3789, 0.7411], ["P", 0.7889, 0.7993, 0.7316], ["O", 0.2769, 0.2822, 0.848], ["O", 0.7069, 0.9794, 0.9483], ["O", 0.4751, 0.3242, 0.5742], ["O", 0.4692, 0.6733, 0.6554], ["O", 0.9476, 0.6112, 0.886], ["P", 0.6759, 0.8922, 0.6658], ["Hf", 0.4376, 0.3798, 0.8589], ["O", 0.4794, 0.5307, 0.8893], ["O", 0.5507, 0.7746, 0.9466], ["O", 0.4934, 0.7028, 0.8411], ["O", 0.1586, 0.0624, 0.4986], ["P", 0.9659, 0.8881, 0.9474], ["O", 0.6964, 0.5354, 0.4836], ["O", 0.131, 0.6145, 0.9941], ["P", 0.4257, 0.7528, 0.4561], ["P", 0.0367, 0.7733, 0.7475], ["P", 0.4731, 0.9915, 0.4782], ["O", 0.2073, 0.327, 0.9088], ["O", 0.411, 0.4915, 0.6938], ["O", 0.0585, 0.7962, 0.9598]]}, "structure_after_r2scan": {"lattice_angstrom": [[11.361, 0.0, 0.0], [0.0, 11.361, 0.0], [0.0, 0.0, 35.694]], "sites_fractional": [["Ge", 0.9912, 0.9712, 0.4015], ["Ge", 0.1417, 0.2349, 0.4121], ["Ge", 0.0287, 0.5392, 0.4019], ["Ge", 0.1718, 0.721, 0.4497], ["Ge", 0.512, 0.0431, 0.3971], ["Ge", 0.7333, 0.2224, 0.3963], ["Ge", 0.4542, 0.4608, 0.3862], ["Ge", 0.7675, 0.7666, 0.3917], ["Ge", 0.1068, 0.3855, 0.3581], ["Ge", 0.3843, 0.178, 0.362], ["Ge", 0.144, 0.8609, 0.3607], ["Ge", 0.3406, 0.6401, 0.3608], ["Ge", 0.6351, 0.38, 0.3569], ["Ge", 0.8756, 0.1084, 0.3581], ["Ge", 0.6068, 0.8762, 0.3602], ["Ge", 0.8893, 0.6271, 0.3558], ["Ge", 0.9957, 0.2441, 0.3193], ["Ge", 0.2541, 0.0118, 0.3227], ["Ge", 0.0086, 0.7581, 0.3174], ["Ge", 0.2484, 0.4964, 0.3185], ["Ge", 0.5126, 0.2599, 0.3155], ["Ge", 0.7416, 0.9928, 0.3189], ["Ge", 0.4899, 0.7423, 0.3201], ["Ge", 0.7576, 0.5068, 0.3181], ["Ge", 0.125, 0.125, 0.2785], ["Ge", 0.375, 0.375, 0.2785], ["Ge", 0.125, 0.625, 0.2785], ["Ge", 0.375, 0.875, 0.2785], ["Ge", 0.625, 0.125, 0.2785], ["Ge", 0.875, 0.375, 0.2785], ["Ge", 0.625, 0.625, 0.2785], ["Ge", 0.875, 0.875, 0.2785], ["Ge", 0.0, 0.0, 0.2387], ["Ge", 0.25, 0.25, 0.2387], ["Ge", 0.0, 0.5, 0.2387], ["Ge", 0.25, 0.75, 0.2387], ["Ge", 0.5, 0.0, 0.2387], ["Ge", 0.75, 0.25, 0.2387], ["Ge", 0.5, 0.5, 0.2387], ["Ge", 0.75, 0.75, 0.2387], ["Ge", 0.125, 0.375, 0.1989], ["Ge", 0.375, 0.125, 0.1989], ["Ge", 0.125, 0.875, 0.1989], ["Ge", 0.375, 0.625, 0.1989], ["Ge", 0.625, 0.375, 0.1989], ["Ge", 0.875, 0.125, 0.1989], ["Ge", 0.625, 0.875, 0.1989], ["Ge", 0.875, 0.625, 0.1989], ["Ge", 0.0, 0.25, 0.1591], ["Ge", 0.25, 0.0, 0.1591], ["Ge", 0.0, 0.75, 0.1591], ["Ge", 0.25, 0.5, 0.1591], ["Ge", 0.5, 0.25, 0.1591], ["Ge", 0.75, 0.0, 0.1591], ["Ge", 0.5, 0.75, 0.1591], ["Ge", 0.75, 0.5, 0.1591], ["Ge", 0.125, 0.125, 0.1194], ["Ge", 0.375, 0.375, 0.1194], ["Ge", 0.125, 0.625, 0.1194], ["Ge", 0.375, 0.875, 0.1194], ["Ge", 0.625, 0.125, 0.1194], ["Ge", 0.875, 0.375, 0.1194], ["Ge", 0.625, 0.625, 0.1194], ["Ge", 0.875, 0.875, 0.1194], ["Ge", 0.9978, 0.004, 0.0797], ["Ge", 0.2504, 0.2454, 0.0802], ["Ge", 0.9921, 0.5077, 0.0813], ["Ge", 0.2568, 0.7483, 0.0788], ["Ge", 0.4989, 0.9974, 0.0788], ["Ge", 0.7485, 0.2537, 0.0784], ["Ge", 0.5002, 0.5015, 0.079], ["Ge", 0.7509, 0.7492, 0.0782], ["Ge", 0.1149, 0.3728, 0.0468], ["Ge", 0.368, 0.1172, 0.039], ["Ge", 0.1256, 0.8771, 0.0432], ["Ge", 0.3834, 0.6237, 0.0356], ["Ge", 0.6262, 0.3853, 0.0383], ["Ge", 0.8698, 0.1224, 0.0384], ["Ge", 0.6265, 0.8745, 0.0381], ["Ge", 0.8649, 0.6178, 0.0368], ["Ge", 0.9715, 0.2812, 0.0052], ["Ge", 0.2552, 0.9763, 0.9994], ["Ge", 0.026, 0.73, 0.0069], ["Ge", 0.2195, 0.5111, 0.0087], ["Ge", 0.5175, 0.229, 0.0066], ["Ge", 0.7341, 0.0133, 0.9971], ["Ge", 0.5311, 0.7318, 0.996], ["Ge", 0.752, 0.4872, 0.9908], ["O", 0.6254, 0.9835, 0.5809], ["P", 0.9089, 0.5247, 0.9136], ["O", 0.3137, 0.9291, 0.563], ["P", 0.381, 0.6176, 0.8683], ["P", 0.8352, 0.7455, 0.5778], ["O", 0.3871, 0.9215, 0.6303], ["O", 0.2376, 0.7684, 0.8239], ["P", 0.388, 0.9244, 0.6746], ["O", 0.6318, 0.2203, 0.7804], ["O", 0.0345, 0.8972, 0.5182], ["O", 0.2482, 0.1957, 0.4508], ["O", 0.7345, 0.6032, 0.7362], ["O", 0.7257, 0.8182, 0.7604], ["O", 0.373, 0.3233, 0.3902], ["O", 0.6392, 0.14, 0.9979], ["P", 0.4719, 0.8341, 0.8324], ["O", 0.9908, 0.9909, 0.4551], ["P", 0.2263, 0.4076, 0.5111], ["O", 0.0127, 0.976, 0.9195], ["O", 0.6099, 0.1649, 0.9205], ["O", 0.1732, 0.055, 0.9612], ["O", 0.6568, 0.7977, 0.8845], ["P", 0.2452, 0.1585, 0.4913], ["P", 0.9173, 0.5031, 0.5942], ["Hf", 0.3859, 0.8597, 0.9208], ["P", 0.6131, 0.8604, 0.5898], ["O", 0.6966, 0.7603, 0.6912], ["O", 0.5077, 0.8615, 0.6853], ["O", 0.4298, 0.7828, 0.4258], ["O", 0.2732, 0.6124, 0.7019], ["P", 0.4273, 0.4471, 0.5523], ["O", 0.612, 0.3663, 0.8817], ["O", 0.5555, 0.4841, 0.5364], ["O", 0.668, 0.0101, 0.878], ["O", 0.5942, 0.4726, 0.7037], ["O", 0.3119, 0.6952, 0.4805], ["O", 0.5333, 0.685, 0.48], ["O", 0.356, 0.0871, 0.5016], ["O", 0.3633, 0.0366, 0.6914], ["O", 0.3627, 0.4328, 0.5114], ["O", 0.9026, 0.4359, 0.4178], ["O", 0.2953, 0.822, 0.6844], ["O", 0.1736, 0.4334, 0.4745], ["P", 0.6845, 0.439, 0.9075], ["O", 0.702, 0.7724, 0.5671], ["P", 0.2617, 0.8432, 0.7913], ["O", 0.8223, 0.8876, 0.8422], ["O", 0.4319, 0.0224, 0.4404], ["O", 0.0186, 0.7692, 0.7759], ["P", 0.907, 0.3391, 0.4469], ["O", 0.2214, 0.4345, 0.9629], ["O", 0.5226, 0.5215, 0.4323], ["P", 0.6067, 0.6007, 0.4533], ["O", 0.4123, 0.8646, 0.7957], ["O", 0.4308, 0.0399, 0.9304], ["O", 0.8259, 0.6128, 0.5895], ["O", 0.0284, 0.2623, 0.8588], ["O", 0.636, 0.1189, 0.4147], ["O", 0.1872, 0.8923, 0.4662], ["O", 0.8255, 0.4161, 0.903], ["P", 0.5627, 0.3259, 0.7762], ["O", 0.9217, 0.243, 0.5368], ["O", 0.8961, 0.8264, 0.6023], ["O", 0.1651, 0.1206, 0.8933], ["O", 0.8247, 0.1213, 0.9188], ["O", 0.0365, 0.5563, 0.6025], ["O", 0.0239, 0.5683, 0.7397], ["P", 0.0282, 0.7563, 0.5244], ["O", 0.4798, 0.3593, 0.8094], ["O", 0.4895, 0.8005, 0.5813], ["O", 0.7944, 0.2658, 0.4423], ["P", 0.3595, 0.8526, 0.5922], ["O", 0.3375, 0.8681, 0.9766], ["O", 0.8957, 0.7369, 0.536], ["P", 0.709, 0.0673, 0.9161], ["O", 0.8965, 0.9503, 0.9806], ["O", 0.2559, 0.5256, 0.6382], ["P", 0.3495, 0.5542, 0.6681], ["P", 0.5006, 0.3683, 0.6982], ["O", 0.227, 0.2619, 0.5184], ["P", 0.1207, 0.3755, 0.9416], ["P", 0.1493, 0.2484, 0.8702], ["P", 0.4729, 0.1651, 0.9255], ["O", 0.4303, 0.8762, 0.4917], ["O", 0.332, 0.7032, 0.8972], ["O", 0.6614, 0.6441, 0.9829], ["Hf", 0.2097, 0.5926, 0.5881], ["O", 0.2192, 0.9151, 0.9085], ["O", 0.6755, 0.5718, 0.899], ["P", 0.7035, 0.8884, 0.856], ["O", 0.2133, 0.9544, 0.7787], ["P", 0.8781, 0.3591, 0.5284], ["P", 0.6102, 0.5456, 0.7417], ["P", 0.6293, 0.4138, 0.5068], ["P", 0.1457, 0.0174, 0.9204], ["O", 0.1755, 0.4587, 0.5466], ["P", 0.2383, 0.7387, 0.7139], ["O", 0.9037, 0.4012, 0.4859], ["O", 0.3078, 0.5315, 0.8453], ["O", 0.4486, 0.2426, 0.9605], ["O", 0.3768, 0.5616, 0.5674], ["O", 0.6975, 0.9854, 0.6765], ["O", 0.1098, 0.0914, 0.3983], ["O", 0.6959, 0.6694, 0.4311], ["O", 0.1151, 0.7177, 0.5527], ["O", 0.8466, 0.582, 0.9489], ["O", 0.0253, 0.4664, 0.9313], ["O", 0.6375, 0.8171, 0.631], ["O", 0.602, 0.8742, 0.8248], ["O", 0.868, 0.8634, 0.4122], ["O", 0.5725, 0.3246, 0.4844], ["O", 0.9265, 0.4701, 0.549], ["O", 0.0154, 0.2606, 0.4447], ["O", 0.4195, 0.2291, 0.893], ["O", 0.8654, 0.3745, 0.9871], ["O", 0.8932, 0.7366, 0.7173], ["O", 0.6403, 0.4438, 0.7708], ["Hf", 0.7072, 0.7119, 0.9295], ["O", 0.1063, 0.7556, 0.7098], ["O", 0.0443, 0.7016, 0.4859], ["O", 0.6626, 0.4209, 0.9501], ["O", 0.2862, 0.7459, 0.6035], ["O", 0.5126, 0.6223, 0.7514], ["O", 0.8502, 0.8234, 0.9249], ["O", 0.5364, 0.2776, 0.6726], ["O", 0.4316, 0.9004, 0.8669], ["O", 0.0644, 0.2713, 0.9616], ["O", 0.5775, 0.0443, 0.4966], ["O", 0.7392, 0.377, 0.5304], ["O", 0.8644, 0.4093, 0.6156], ["O", 0.2842, 0.7546, 0.7534], ["P", 0.087, 0.9611, 0.4827], ["O", 0.4747, 0.333, 0.7409], ["P", 0.763, 0.7418, 0.7304], ["O", 0.2569, 0.2739, 0.8471], ["O", 0.6827, 0.9753, 0.9482], ["O", 0.4261, 0.3401, 0.5744], ["O", 0.4502, 0.6252, 0.657], ["O", 0.9361, 0.6077, 0.8842], ["P", 0.6417, 0.8726, 0.6722], ["Hf", 0.4146, 0.3756, 0.8589], ["O", 0.4575, 0.5268, 0.8894], ["O", 0.5294, 0.7716, 0.9466], ["O", 0.4676, 0.6965, 0.8415], ["O", 0.1356, 0.0786, 0.5008], ["P", 0.9445, 0.8865, 0.9464], ["O", 0.6798, 0.5241, 0.482], ["O", 0.126, 0.6215, 0.9926], ["P", 0.4202, 0.7618, 0.4665], ["P", 0.009, 0.696, 0.7423], ["P", 0.4639, 0.011, 0.4823], ["O", 0.1846, 0.3338, 0.9062], ["O", 0.3798, 0.4329, 0.688], ["O", 0.0379, 0.7983, 0.96]]}, "definitions": "The barrier for holes is the channel's valence edge less the insulator's, and that for electrons is the insulator's conduction edge less the channel's. By our own rule, the glass's valence edge passes over one filled level for every 20 anions, which in oxides usually puts it 0.2 to 0.7 eV under the highest, and with nitrogen can put it further. Its conduction edge passes over up to as many empty levels that are spread over fewer than ten atoms.", "notes_on_the_results": {"why_null": "Most of this design's stacks have no gap, so charge can cross their interfaces and pin the line-up. The mean barriers are left null, as are those of each stack with no gap."}, "run_times": ["r²SCAN and HSE06 on the channel's crystal in our DFT code (8 atoms): 44 s on 16 vCPUs (Intel Xeon).", "melt, quench and vibrations of the glass with PET-MAD, 6 runs (107 atoms): 2,508 to 2,619 s each on 4 vCPUs (AMD EPYC).", "r²SCAN relaxation of the glass in our DFT code, 6 runs (107 atoms): 429 to 899 s each on 16 vCPUs (AMD EPYC, Intel Xeon).", "levels of the glass in our DFT code, once with HSE06 and twice with dielectric-dependent PBE0, 6 runs (107 atoms): 278 to 500 s each on 16 vCPUs (AMD EPYC, Intel Xeon).", "melt and quench of the insulator on the channel with PET-MAD, 10 runs (242 atoms): 1,237 to 1,481 s each on 16 vCPUs (AMD EPYC).", "r²SCAN relaxation of the stack in our DFT code, 10 runs (242 atoms): 450 to 1,274 s each on 16 vCPUs (AMD EPYC, Intel Xeon)."]}